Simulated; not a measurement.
{"film": "amorphous Ga–Zn oxide (Ga:Zn = 2:1)", "defect": "an oxygen vacancy", "method": "Plane-wave PAW DFT in VASP 6.6.1, with the potentials In_d, Ga_d_GW, Zn, O and H, at 450 eV, in a periodic amorphous cell of about 72 metal atoms, made self-consistent at the one k-point (¼, ¼, ¼). Each run begins with a rough one in PBEsol, which in a charged cell gives a BRMIX warning, as it starts from neutral atoms. Every run is a single point at a structure that r²SCAN relaxed in our DFT code, in a cell that a learned potential had quenched. A defect's structure is a minimum from a search about one site. It needn't be the lowest there, nor its charge the stable one. The cell has one defect for about 100 O, and a uniform background cancels any charge. Its O are matched to the perfect film's by the least movement, which also names any vacant site, and a distance from the defect is from the nearest of that site and its H. The O K edge is the absorption of X-rays by one O's 1s electron, in the dipole approximation, as the mean of three polarisations. The cell is made self-consistent, without spin, with a whole 1s electron or half of one taken from that O and from the cell, in the meta-GGA r²SCAN or LAK. With that density held, the empty levels are found at four special k-points. A line's energy is its level, plus the cost in total energy of the whole hole in the same functional, plus one constant for each method, which puts crystalline ZnO's highest peak at 537.6 eV, the median of seven published spectra, which span 1.1 eV. Lines are Gaussians, 1 eV wide at half height, and there are no vibrations or excitations of a second electron. Everything is for 528 to 548 eV. The edge is where the cross-section first reaches 0.25 Mb, the mean energy is weighted by it, and a peak is a maximum that stands out by 3% of the highest. An initial-state shift is the depth of r²SCAN's 1s level with no hole, less the mean in the perfect cell. For that, the levels of the half of the atoms that lie furthest from the defect are aligned with the perfect cell's. The O is the hydroxyl's, or at a vacancy the one within 4 Å whose level the vacancy changes most, up or down. It's compared with the O at the same site of the perfect film. A film's spectrum would be the mean over all its O. In, Ga and Zn count as bonded to O within 2.65, 2.35 and 2.5 Å, and to H within 2.45, 2.2 and 2.25, and H to O within 1.3.", "film's_making": "The film is modelled by 8 cubic, periodic and stoichiometric cells of 168 atoms, with no surface and no hydrogen of their own. A learned potential cooled each from a melt, at 10 K/ps from 1,900 to 700 K, at no pressure. r²SCAN relaxed the cells to zero pressure, though a cube keeps a shear stress of about 1 GPa, and aged them: it put a vacancy (neutral, and +2) or a proton at each O, or a hydride beside each metal atom, relaxed, undid that and relaxed again, and kept any form that was over 0.04 eV lower with no O–O or metal–metal bond. A wider search can still find lower ones. A sputtered or ALD film isn't made so, and its structure may differ.", "known_errors": "At three sites in r²SCAN with a whole hole, a 3×3×3 mesh in place of the four k-points changed the cross-section by 1% on average, and moved the edge and peaks by at most 0.1 eV, though a faint peak can come or go. No larger cell was tried, and no second code has repeated a spectrum.", "lab_check": "Six measured peaks of crystalline β-Ga₂O₃, In₂O₃ and Mg(OH)₂ were compared with our nearest ones. On the scale that we had fixed beforehand, from the highest peaks of ZnO and MgO, r²SCAN's with a whole hole were 1.0 eV off on average, or 30% of the peaks' spacing, which misses our bar of 15%. That matched different peaks of MgO, so after seeing the spectra we set the scale here on ZnO alone. On it the miss is 0.5 eV (15%) with a whole hole in either functional, which is no fresh test. Half a hole does as well on the oxides, but gives no separate first peak in the hydroxide. The heights weren't checked, and we found no measured spectrum of a film like these or of a defect.", "series": "O K edges: oxygen vacancies in amorphous Ga–Zn oxide (Ga:Zn = 2:1)", "cell": {"name": "cell 6, site 112", "atoms_with_no_defect": "Ga48 Zn24 O96", "side_Å": 12.84, "film's_density_g/cm³": 5.08}, "charge": "0", "metals_about_the_vacant_site_in_the_perfect_film": "Ga3", "atoms_within_4_Å_of_the_defect_or_described_below,_by_their_numbers_in_this_cell,_xyz_in_Å": "the vacant site: 0.00 0.00 0.00; Ga 39: 0.26 0.39 1.22; Ga 29: -1.80 0.00 -0.02; O 113: 1.76 1.27 0.37; O 100: 0.48 -1.00 2.45; O 122: -0.49 -2.64 0.39; Ga 1: 2.05 1.40 -1.45; O 90: 0.11 1.79 2.48; O 75: -2.49 0.97 -1.70; O 158: -2.70 -1.53 -0.63; O 165: -0.64 -0.96 -2.98; O 139: 0.69 1.72 -2.63; O 126: 2.68 -0.27 -1.84; O 114: -0.84 3.15 -0.05; O 130: -2.94 0.92 1.18; Zn 51: -0.87 -2.46 2.23; Ga 4: 0.82 -3.40 -0.54; Zn 65: -2.54 -0.93 -2.49; Ga 33: 3.42 -1.35 -0.54; Zn 70: -0.07 3.38 -1.76; Ga 25: -0.37 3.44 1.68; Ga 36: -1.96 -3.25 -0.69; Ga 34: 0.09 0.45 -3.88; Zn 55: 2.46 2.73 1.40; Zn 67: -2.75 2.85 0.43; O 133: 2.55 -2.97 -0.76", "about_this_form": ["The film doesn't go back once this defect is undone, so its changes include a lasting rearrangement."], "O": "atom 90", "is": "the most changed O within 4 Å", "neighbours_(and_how_many_O_each_metal_has)": "Ga at 1.89 Å (3 O), Ga at 1.89 Å (4 O), Zn at 1.95 Å (4 O)", "from_the_defect_Å": 3.06, "in_the_perfect_film": "Ga at 1.88 Å (4 O), Ga at 1.92 Å (4 O), Zn at 2.05 Å (4 O), Zn at 2.11 Å (4 O)", "moved_from_there_Å": 0.33, "initial-state_shift_in_r²SCAN_eV": -0.31, "of_which_the_change_from_the_perfect_film_eV": -0.64, "absorption_in_the_perfect_film": {"cross-section_in_Mb_at_every_0.5_eV_from_528_eV": {"r²SCAN, whole hole": "0.00 0.00 0.00 0.00 0.00 0.00 0.00 0.00 0.02 0.08 0.24 0.51 0.86 1.19 1.18 1.04 0.95 0.89 0.88 0.94 1.02 1.12 1.14 0.97 0.64 0.48 0.49 0.46 0.39 0.36 0.33 0.31 0.30 0.28 0.25 0.25 0.29 0.33 0.37 0.40 0.38", "r²SCAN, half a hole": "0.00 0.00 0.00 0.00 0.00 0.00 0.00 0.01 0.05 0.13 0.24 0.41 0.68 0.93 1.00 0.97 0.97 0.97 0.97 0.99 1.08 1.35 1.58 1.38 0.99 0.82 0.73 0.62 0.55 0.49 0.44 0.43 0.39 0.33 0.29 0.32 0.36 0.40 0.44 0.45 0.42", "LAK, whole hole": "0.00 0.00 0.00 0.00 0.00 0.00 0.00 0.01 0.03 0.11 0.29 0.56 0.90 1.14 1.08 0.96 0.90 0.87 0.87 0.91 0.99 1.10 1.08 0.88 0.59 0.47 0.47 0.43 0.37 0.35 0.33 0.32 0.31 0.28 0.24 0.24 0.29 0.33 0.36 0.38 0.36"}, "peaks_in_eV_(and_Mb)": {"r²SCAN, whole hole": "534.7 (1.23), 538.8 (1.15)", "r²SCAN, half a hole": "539.0 (1.58)", "LAK, whole hole": "534.6 (1.15), 538.7 (1.11)"}, "edge_eV": {"r²SCAN, whole hole": 533.03, "r²SCAN, half a hole": 533.05, "LAK, whole hole": 532.92}, "mean_energy_eV": {"r²SCAN, whole hole": 538.75, "r²SCAN, half a hole": 539.23, "LAK, whole hole": 538.72}}, "absorption_with_the_defect": {"cross-section_in_Mb_at_every_0.5_eV_from_528_eV": {"r²SCAN, whole hole": "0.00 0.00 0.00 0.00 0.00 0.00 0.01 0.05 0.11 0.22 0.44 0.78 1.02 1.03 0.86 0.65 0.59 0.67 0.79 0.87 0.89 1.00 1.16 1.05 0.78 0.57 0.44 0.38 0.35 0.33 0.32 0.37 0.40 0.37 0.34 0.36 0.39 0.40 0.38 0.35 0.33", "r²SCAN, half a hole": "0.00 0.00 0.00 0.00 0.00 0.01 0.04 0.09 0.15 0.25 0.44 0.66 0.86 0.98 0.90 0.74 0.65 0.63 0.70 0.80 0.91 1.15 1.47 1.47 1.13 0.83 0.63 0.52 0.47 0.43 0.48 0.52 0.48 0.41 0.40 0.44 0.47 0.46 0.43 0.40 0.37", "LAK, whole hole": "0.00 0.00 0.00 0.00 0.00 0.00 0.02 0.07 0.13 0.24 0.48 0.82 1.01 0.96 0.77 0.59 0.57 0.65 0.77 0.82 0.85 0.98 1.12 0.99 0.73 0.54 0.43 0.38 0.35 0.33 0.32 0.37 0.39 0.36 0.34 0.36 0.39 0.40 0.37 0.34 0.31"}, "peaks_in_eV_(and_Mb)": {"r²SCAN, whole hole": "534.2 (1.05), 539.1 (1.17), 544.0 (0.40), 546.4 (0.41)", "r²SCAN, half a hole": "534.5 (0.98), 539.2 (1.53), 543.5 (0.52), 546.1 (0.47)", "LAK, whole hole": "534.1 (1.01), 539.0 (1.12), 543.9 (0.39), 546.3 (0.40)"}, "edge_eV": {"r²SCAN, whole hole": 532.61, "r²SCAN, half a hole": 532.49, "LAK, whole hole": 532.53}, "mean_energy_eV": {"r²SCAN, whole hole": 538.9, "r²SCAN, half a hole": 539.26, "LAK, whole hole": 538.88}}, "change_from_the_perfect_film_eV": {"edge": {"r²SCAN, whole hole": -0.42, "r²SCAN, half a hole": -0.56, "LAK, whole hole": -0.38}, "mean energy": {"r²SCAN, whole hole": 0.15, "r²SCAN, half a hole": 0.03, "LAK, whole hole": 0.17}}, "run_times": ["r²SCAN ground state, with core levels and field gradients, in VASP, 2 runs (167 to 168 atoms): 411 to 639 s each on 16 vCPUs (AMD EPYC, Intel Xeon).", "r²SCAN single point with a core hole, and its absorption at that density, in VASP, 2 runs (167 to 168 atoms): 923 to 2,151 s each on 16 vCPUs (AMD EPYC).", "r²SCAN single point with half a core hole, and its absorption at that density, in VASP, 2 runs (167 to 168 atoms): 1,154 to 1,846 s each on 16 vCPUs (AMD EPYC, Intel Xeon).", "LAK single point with a core hole, and its absorption at that density, in VASP, 2 runs (167 to 168 atoms): 1,759 to 2,485 s each on 16 vCPUs (AMD EPYC).", "LAK ground state, with core levels and field gradients, in VASP, 2 runs (167 to 168 atoms): 582 to 666 s each on 16 vCPUs (AMD EPYC, Intel Xeon)."]}